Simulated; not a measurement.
{"material": "amorphous Si₃N₄", "defect": "S in place of N", "method": "These results are calculated by density functional theory, in the hybrid HSE06 unless a key names another functional. The film is modelled by 6 periodic cells, with no surface, which were chosen from 32 for a low energy, a wide gap and few dangling bonds. First learned NEP potentials quenched them from the melt at about 20 K/ps and a chosen density, with springs against gas molecules, and the learned PET-MAD-S 1.6 annealed those. r²SCAN then aged each by keeping whichever of over 100 local disturbances lowered it, and r²SCAN+rVV10 relaxed it to zero stress. Plain r²SCAN then relaxed its atoms once more. Each site is a random N atom of a cell. The film only relaxes about the defect, and isn't melted or annealed with it, so an impurity that was there during growth may be bonded otherwise. Our plane-wave PAW DFT code relaxed each charge at fixed volume and spin, first in r²SCAN (500 eV) from distorted starts and from the neighbouring charges' structures, and then in HSE06 (450 eV) from the best of those, at Γ. Spin–orbit coupling and zero-point motion are left out. Charged cells have Kumagai and Oba's correction, and vertical levels that of Gake et al., both in our own code, with the film's dielectric constants from perturbation theory in r²SCAN, at Γ in one to three of its cells.", "known_error": "In our tests, mostly on vacancies, H and main-group guests in oxides and nitrides, a site's thermodynamic level in HSE06 moved by 0.05 eV in VASP at the same structures (root mean square), by 0.2 in a cell four times as large, and by 0.2 with 60% more starts, which moved a mean of six sites by 0.1. Most hardly moved, and a few by 1 eV or more. Those starts moved HSE06's vertical levels by 0.4 eV, and formation energies in both HSE06 and r²SCAN by 0.2, apart from two sites in Si₃N₄. Where we compared them, HSE06's gaps of such cells lay from about 1.5 eV under measured ones (SiO₂ and AlN) to about 1 over (Nb₂O₅), so whether a level near an edge is in a real film's gap isn't settled.", "check_against_measurements": "We found no measured level of an identified defect in an amorphous nitride. In HSE06, eleven vertical levels in amorphous oxides were 0.9 eV from measured absorption, photoemission and detrapping energies (root mean square), which misses our bar of 0.6, though an absorption also has the attraction that these leave out. The error in a change was 1.2 eV, against 2.1 for predicting none. HSE06's thermodynamic levels in two silicate glasses failed against redox potentials in melts: under 80% of pairs were in order, and changes were worse than predicting none. A melt compensates each charge and these cells don't, and the errors follow the defect's charge, by about 1 eV for each unit.", "warnings": ["Some of these results are doubtful; see the notes after them."], "definitions": "A level is the Fermi level at which two relaxed charges are equal in energy, whatever barrier lies between them. A vertical level keeps the atoms of its first charge, and has no attraction between electron and hole. Each method's edges are its own highest filled and lowest empty levels of the same cell with nothing added. They can be tail states, and they and the film's own traps can lie on the miscoordinated atoms that a fast quench leaves. U is the level at which a charge gains an electron less that at which it loses one. It is given only at sites where every carrier is on or beside the defect, so its mean needn't be the difference of the mean levels. A carrier counts as spread if under about half of it lies in a sphere of 15 atoms' volume. So small a cell can't hold a shallow, hydrogen-like state. A state with no unpaired electron is spin-restricted. Each method has its own state of each charge, which is the lowest that it found, except that one with a spread carrier has to be 0.7 eV lower to count, and one with a carrier trapped elsewhere 0.5 eV. Charges that weren't tried can be lower, as the film itself can trap further carriers. A bond is any contact within 0.45 Å of the covalent radii's sum that no third atom bridges at over 80°. Formation energies have the Fermi level at the method's own valence edge, and exchange atoms with orthorhombic S₈ and N₂ molecules. They leave out what the glass itself gained, where undoing the defect shows a gain.", "charges_tried": ["+2", "+1", "0", "−1"], "sites": 6, "levels": [{"charges": "+2/+1", "above_valence_edge_in_hse06_ev": {"mean": 0.15, "standard_deviation": 0.22, "sites": 6}, "below_conduction_edge_in_hse06_ev": {"mean": 4.06, "standard_deviation": 0.26, "sites": 6}, "above_valence_edge_by_site_in_hse06_ev": [0.1, 0.3, -0.11, 0.5, 0.12, 0.01], "above_valence_edge_where_all_carriers_are_on_or_beside_the_defect_in_hse06_ev": {"mean": 0.19, "standard_deviation": 0.43, "sites": 2}, "above_valence_edge_in_r2scan_ev": {"mean": -0.34, "standard_deviation": 0.19, "sites": 6}, "notes_on_hse06": ["At 4 of the 6 sites a carrier lies mainly on the film's atoms beyond the defect's first neighbours at charge +2, in a trap that the film has anyway or that the defect made.", "At 1 of the 6 sites it lies below the valence edge, so charge +2 is at best metastable.", "At 1 of the 6 sites the spin changes on the atoms beside the S, and hardly on the S itself."]}, {"charges": "+1/0", "above_valence_edge_in_hse06_ev": {"mean": 2.53, "standard_deviation": 0.41, "sites": 6}, "below_conduction_edge_in_hse06_ev": {"mean": 1.68, "standard_deviation": 0.22, "sites": 6}, "above_valence_edge_by_site_in_hse06_ev": [2.77, 3.2, 2.45, 2.49, 2.19, 2.1], "above_valence_edge_where_all_carriers_are_on_or_beside_the_defect_in_hse06_ev": {"mean": 2.69, "standard_deviation": 0.56, "sites": 3}, "above_valence_edge_in_r2scan_ev": {"mean": 1.85, "standard_deviation": 0.41, "sites": 6}, "notes_on_hse06": ["At 3 of the 6 sites a carrier lies mainly on the film's atoms beyond the defect's first neighbours at charge 0, in a trap that the film has anyway or that the defect made.", "At 2 of the 6 sites the spin changes on the atoms beside the S, and hardly on the S itself."]}, {"charges": "0/−1", "above_valence_edge_in_hse06_ev": {"mean": 2.92, "standard_deviation": 0.66, "sites": 6}, "below_conduction_edge_in_hse06_ev": {"mean": 1.29, "standard_deviation": 0.53, "sites": 6}, "above_valence_edge_by_site_in_hse06_ev": [3.0, 3.57, 3.38, 2.32, 3.31, 1.92], "above_valence_edge_where_all_carriers_are_on_or_beside_the_defect_in_hse06_ev": {"mean": 2.83, "standard_deviation": 0.84, "sites": 3}, "above_valence_edge_in_r2scan_ev": {"mean": 2.34, "standard_deviation": 0.64, "sites": 6}, "notes_on_hse06": ["At 2 of the 6 sites the spin changes on the atoms beside the S, and hardly on the S itself.", "At 2 of the 6 sites a carrier lies mainly on the film's atoms beyond the defect's first neighbours at charge 0, in a trap that the film has anyway or that the defect made.", "At 1 of the 6 sites a carrier lies mainly on the film's atoms beyond the defect's first neighbours at charge 0 and −1, in a trap that the film has anyway or that the defect made."]}, {"charges": "+1/−1", "above_valence_edge_in_hse06_ev": {"mean": 2.72, "standard_deviation": 0.47, "sites": 6}, "below_conduction_edge_in_hse06_ev": {"mean": 1.48, "standard_deviation": 0.3, "sites": 6}, "above_valence_edge_by_site_in_hse06_ev": [2.88, 3.39, 2.91, 2.41, 2.75, 2.01], "above_valence_edge_where_all_carriers_are_on_or_beside_the_defect_in_hse06_ev": {"mean": 2.79, "standard_deviation": 0.5, "sites": 5}, "above_valence_edge_in_r2scan_ev": {"mean": 2.09, "standard_deviation": 0.47, "sites": 6}, "notes_on_hse06": ["At 1 of the 6 sites a carrier lies mainly on the film's atoms beyond the defect's first neighbours at charge −1, in a trap that the film has anyway or that the defect made."]}], "vertical_levels": [{"from_charge": "+2", "to_charge": "+1", "above_valence_edge_in_hse06_ev": {"mean": 1.33, "standard_deviation": 0.41, "sites": 2}, "below_conduction_edge_in_hse06_ev": {"mean": 2.83, "standard_deviation": 0.44, "sites": 2}, "above_valence_edge_by_site_in_hse06_ev": [null, null, 1.04, 1.61, null, null], "notes_on_hse06": ["At 4 of the 6 sites there is no value, as a carrier lay away from the defect, the orbital nearest the gap wasn't the defect's, the changed state wasn't found on it, or a calculation failed. The mean leaves such sites out."]}, {"from_charge": "+1", "to_charge": "0", "above_valence_edge_in_hse06_ev": {"mean": 3.85, "standard_deviation": 0.28, "sites": 3}, "below_conduction_edge_in_hse06_ev": {"mean": 0.42, "standard_deviation": 0.11, "sites": 3}, "above_valence_edge_by_site_in_hse06_ev": [3.89, 4.11, null, null, null, 3.55], "notes_on_hse06": ["At 3 of the 6 sites there is no value, as a carrier lay away from the defect, the orbital nearest the gap wasn't the defect's, the changed state wasn't found on it, or a calculation failed. The mean leaves such sites out."]}, {"from_charge": "0", "to_charge": "+1", "above_valence_edge_in_hse06_ev": {"mean": 1.39, "standard_deviation": 0.68, "sites": 3}, "below_conduction_edge_in_hse06_ev": {"mean": 2.89, "standard_deviation": 0.39, "sites": 3}, "above_valence_edge_by_site_in_hse06_ev": [1.5, 2.0, null, null, null, 0.66], "notes_on_hse06": ["At 3 of the 6 sites there is no value, as a carrier lay away from the defect, the orbital nearest the gap wasn't the defect's, the changed state wasn't found on it, or a calculation failed. The mean leaves such sites out."]}, {"from_charge": "0", "to_charge": "−1", "above_valence_edge_in_hse06_ev": {"mean": 3.94, "standard_deviation": 0.71, "sites": 3}, "below_conduction_edge_in_hse06_ev": {"mean": 0.34, "standard_deviation": 0.39, "sites": 3}, "above_valence_edge_by_site_in_hse06_ev": [4.24, 4.44, null, null, null, 3.13], "notes_on_hse06": ["At 3 of the 6 sites there is no value, as a carrier lay away from the defect, the orbital nearest the gap wasn't the defect's, the changed state wasn't found on it, or a calculation failed. The mean leaves such sites out."]}, {"from_charge": "−1", "to_charge": "0", "above_valence_edge_in_hse06_ev": {"mean": 1.55, "standard_deviation": 1.47, "sites": 2}, "below_conduction_edge_in_hse06_ev": {"mean": 2.46, "standard_deviation": 1.34, "sites": 2}, "above_valence_edge_by_site_in_hse06_ev": [null, null, null, null, 2.59, 0.51], "notes_on_hse06": ["At 4 of the 6 sites there is no value, as a carrier lay away from the defect, the orbital nearest the gap wasn't the defect's, the changed state wasn't found on it, or a calculation failed. The mean leaves such sites out."]}], "u_by_charge_in_hse06_ev": {"0": {"mean": 0.14, "standard_deviation": 0.29, "sites": 3}}, "states_in_hse06": [{"charge": "+2", "sites_by_where_its_carriers_lie": {"some trapped elsewhere in the film": 4, "on or beside the defect": 2}, "sites_where_it_is_the_lowest_of_the_charges_tried_somewhere_in_the_gap": 5, "sites_by_unpaired_electrons": {"1": 6}, "sites_by_element_with_most_spin": {"N": 6}, "the_guests_spin_and_bonds_are_of": "the 2 of these sites with no carrier elsewhere", "spin_on_the_added_S_where_the_state_has_unpaired_electrons": {"mean": 0.19, "standard_deviation": 0.23, "sites": 2}, "bonds_of_the_added_S": {"Si": {"mean_number": 2.5, "mean_length_angstrom": 2.11}}, "formation_energy_in_r2scan_ev": {"mean": 2.03, "standard_deviation": 0.94, "sites": 6}}, {"charge": "+1", "sites_where_it_is_the_lowest_of_the_charges_tried_somewhere_in_the_gap": 6, "sites_by_unpaired_electrons": {"0": 6}, "bonds_of_the_added_S": {"Si": {"mean_number": 2.8, "mean_length_angstrom": 2.16}}, "formation_energy_in_r2scan_ev": {"mean": 1.69, "standard_deviation": 0.83, "sites": 6}}, {"charge": "0", "sites_by_where_its_carriers_lie": {"on or beside the defect": 3, "some trapped elsewhere in the film": 3}, "sites_where_it_is_the_lowest_of_the_charges_tried_somewhere_in_the_gap": 4, "sites_by_unpaired_electrons": {"1": 6}, "sites_by_element_with_most_spin": {"Si": 5, "S": 1}, "the_guests_spin_and_bonds_are_of": "the 3 of these sites with no carrier elsewhere", "spin_on_the_added_S_where_the_state_has_unpaired_electrons": {"mean": 0.2, "standard_deviation": 0.1, "sites": 3}, "bonds_of_the_added_S": {"Si": {"mean_number": 3.0, "mean_length_angstrom": 2.22}}, "formation_energy_in_r2scan_ev": {"mean": 3.54, "standard_deviation": 0.75, "sites": 6}}, {"charge": "−1", "sites_by_where_its_carriers_lie": {"on or beside the defect": 5, "some trapped elsewhere in the film": 1}, "sites_where_it_is_the_lowest_of_the_charges_tried_somewhere_in_the_gap": 6, "sites_by_unpaired_electrons": {"0": 6}, "the_guests_spin_and_bonds_are_of": "the 5 of these sites with no carrier elsewhere", "bonds_of_the_added_S": {"Si": {"mean_number": 3.0, "mean_length_angstrom": 2.22}}, "formation_energy_in_r2scan_ev": {"mean": 5.87, "standard_deviation": 1.13, "sites": 6}}], "film": {"cells": 6, "atoms_in_a_cell": {"N": 64, "Si": 48}, "atoms_of_all_its_cells_by_number_of_bonds_in_r2scan": {"N": {"2": 9, "3": 355, "4": 20}, "Si": {"4": 277, "5": 11}}, "density_in_r2scan_rvv10_g_per_cm3": 3.07, "static_dielectric_constant_in_r2scan": 8.51, "electronic_dielectric_constant_in_r2scan": 4.21, "gap_in_hse06_ev": 4.21, "gap_in_r2scan_ev": 3.29, "cells_found_to_trap_one_hole_stably_with_nothing_added_in_hse06": "6 of 6", "level_of_that_hole_above_valence_edge_in_hse06_ev": {"mean": 0.37, "standard_deviation": 0.08, "sites": 6}, "cells_found_to_trap_one_electron_stably_with_nothing_added_in_hse06": "6 of 6", "level_of_that_electron_above_valence_edge_in_hse06_ev": {"mean": 3.05, "standard_deviation": 0.23, "sites": 6}}, "notes_on_the_results": {"warnings": ["In Si₃N₄, in both HSE06 and r²SCAN, a longer search lowered a few sites of defects in place of N by 2 eV or more, as the network rebonded about them, so these formation energies are the least settled."]}, "run_times": ["a batch of r²SCAN relaxations in our DFT code, 92 runs (112 atoms): 10 to 552 s each on 16 vCPUs (AMD EPYC, Intel Xeon).", "a batch of HSE06 relaxations in our DFT code, 38 runs (2 to 112 atoms): 13 to 467 s each on 16 vCPUs (AMD EPYC).", "a batch of HSE06 single points in our DFT code, 6 runs (112 atoms): 19 to 144 s each on 16 vCPUs (AMD EPYC)."]}